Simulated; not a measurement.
{"formula": "KIrAsO6", "space_group": "P312", "property": "band gap", "method": {"name": "HSE06, without phonons or spin–orbit coupling", "program": "dft", "known_error": "In our one test on a magnet of a 4d or 5d metal HSE06's gap was about 2 eV wider than the measured one, and in 44 magnetic insulators of 3d metals it missed by 0.7 eV on average."}, "notes": ["Whether the gap is direct is judged in the zone of the magnetic cell, which is twice as large as the crystal's primitive cell and folds its bands.", "Spin–orbit coupling, which is left out, may change this gap.", "The remaining notes are on the crystal's structure and ground state.", "The magnetic orders were compared without spin–orbit coupling, which is strong on Ir, and can change which is lowest.", "r²SCAN can choose the wrong magnetic order, or give one to a crystal that really has none."], "caution": "Some of these results are doubtful; see the notes after them.", "structure": {"cell": {"a": 5.017, "c": 6.02}, "sites": [["K", "1a", 0, 0, 0], ["Ir", "1d", "1/3", "2/3", 0.5], ["As", "1f", "2/3", "1/3", 0.5], ["O", "6l", 0.3817, 0.0122, 0.3277]], "relaxed_in": "r²SCAN", "starting_structure": "a calculated one from the Alexandria database"}, "values": {"band_gap_eV": 1.58, "gap_type": "indirect, but nearly direct", "least_direct_gap_eV": 1.6, "band_gap_with_spin_orbit_eV": null}, "ground_state": {"method": "r²SCAN", "program": "dft", "energy_above_hull_meV_per_atom": 54, "band_gap_eV": 0.38, "band_gap_with_spin_orbit_eV": 0.37, "magnetic_order": "antiferromagnetic", "kind_of_order_is_decided_in_this_method": false}, "notes_on_the_results": {"notes": ["HSE06 can hold up moments and open a false gap in a compound of a 4d or 5d metal that is really a metal, as many ruthenates and molybdates are.", "HSE06 with spin–orbit coupling isn't set up here for magnets. The change that the coupling makes in r²SCAN would leave a gap of 1.56 eV, but what it does to this partly filled shell there needn't hold in HSE06.", "The remaining notes are on the crystal's structure and ground state.", "The magnetic order is undecided, since the states that were compared may fill their orbitals differently."]}, "run_times": {"this_property": ["HSE06 single point with band energies (18 atoms, 24 k-points, bands at 4 k-points, spin-polarised): 81 s on 16 vCPUs (Intel Xeon)."]}}